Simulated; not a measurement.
{"formula": "In2SiSeS2", "space_group": "P-1", "property": "lattice thermal conductivity", "of": {"temperature_K": 600}, "method": {"name": "the phonons' Boltzmann equation with three-phonon, four-phonon and isotope scattering, and wave-like tunnelling between branches, on forces from r²SCAN+rVV10", "program": "The DFT code, phono3py 4.13 and FourPhonon 1.3, with our own scripts for the force constants", "known_error": "In our tests near 300 K, some in PBEsol, crystals that were too anharmonic for this method or had imaginary modes came out at 0.3 to 4 times the measured value."}, "notes": ["Se and S are ordered here on sites with like surroundings, over which a real sample may mix them at random. The conductivity is the ordered model's. Scattering by disorder is left out, so the disordered alloy's may be several times lower, above all where it mixes unlike masses.", "An element's sites are numbered in the order in which the structure lists them.", "Wavevectors q are in the reciprocal axes of the conventional cell.", "The remaining notes are on the crystal's structure and ground state.", "The gap in r²SCAN+rVV10 is typically 20 to 30% too narrow, by our tests."], "caution": "Some of these results are doubtful; see the notes after them.", "structure": {"cell": {"a": 6.385, "b": 6.67, "c": 8.23, "alpha": 113.75, "beta": 93.2, "gamma": 102.16}, "sites": [["In", "2i", 0.0146, 0.3762, 0.1477], ["In", "2i", 0.2778, 0.2454, 0.6003], ["Si", "2i", 0.4501, 0.0745, 0.1806], ["Se", "2i", 0.3097, 0.7523, 0.566], ["S", "2i", 0.1277, 0.0224, 0.2253], ["S", "2i", 0.5015, 0.7538, 0.995]], "relaxed_in": "r²SCAN+rVV10", "starting_structure": "a calculated one from the Open Quantum Materials Database"}, "values": {"conductivity_W_per_m_K": null}, "ground_state": {"method": "r²SCAN+rVV10", "program": "dft", "energy_above_hull_meV_per_atom": 107, "magnetic_order": "none"}, "notes_on_the_results": {"notes": ["The conductivity isn't settled, since at 600 K the calculated widths of its phonons are on average 51.9% of their frequencies, counting none as over 100%, and we trust this perturbation theory only up to 8%. Without four-phonon scattering, whose calculated rates are unsure once they are so high, the mean width would be 33.0%. The fitted force constants give no imaginary phonon.", "Much of the heat would pass by tunnelling between modes, which this method overestimates in a crystal of weakly bound layers, chains or molecules. The solution itself came to 0.27 W/(m K), as a mean over directions. That and the figures below may be far off, and count as no values. In our tests, crystals that were too anharmonic mostly came out at 0.4 to 0.9 times their measured conductivities, but CuI at 4 times. The force constants were fitted to the forces in 142 randomly displaced supercells, with Born charges found by perturbation theory with r²SCAN.", "By direction, the solution came to 0.29 W/(m K) along a, 0.21 along b and 0.31 along c, and its principal values are 0.21, 0.25 and 0.36. The lowest lies 14° from b. The lowest isn't settled, since much of it is tunnelling between modes, which this method overestimates across weakly bound layers or chains.", "The heat capacity is 1.56 MJ/(m³ K). In displacements as large as classical thermal motion's, the cubic forces are 27% of the harmonic ones. The strongest bonds set that figure, which says little of a loosely held atom. Over all the modes, most of which carry little heat, the phonons' widths are on average 51.9% of their frequencies, and would be 33.0% without four-phonon scattering. Four-phonon collisions make 47% of the scattering of those that carry the heat.", "Half of the heat is carried by phonons below 50 cm⁻¹, and nine tenths below 452, in a spectrum that reaches 553 and whose widest gap runs from 239 to 322. Half is carried by free paths of over 0.23 nm, in modes that hold 2.1% of the heat capacity. Half is carried by phonons that are faster than 1.1 km/s, and half by those that live longer than 0.24 ps. These medians follow whichever modes still carry the heat, so more scattering can raise them.", "By frequency, in steps of 50 cm⁻¹ from zero, the shares of the heat are 50, 12, 7, 6, 8, 0, 0, 3, 2 and 7%, with 5% above 500. By branch, counted from the lowest at each wavevector, the first 6 carry 9, 18, 14, 2, 3 and 2%, and the other 30 together 52%.", "These are the 8 modes with the largest shares of the heat on this mesh of 693 wavevectors, each with its number of equivalent wavevectors, its frequency, speed and lifetime, and their joint share: branch 2 at q = (1/11, 0, 0), ×2, 8 cm⁻¹, 2.5 km/s, 4.1 ps, 5.3%; branch 3 at q = (1/11, 0, 0), ×2, 13 cm⁻¹, 2.9 km/s, 2.5 ps, 4.3%; branch 1 at q = (1/11, 0, 0), ×2, 5 cm⁻¹, 1.3 km/s, 9.2 ps, 3.3%; branch 2 at q = (1/11, 0, −1/7), ×2, 12 cm⁻¹, 2.2 km/s, 2.5 ps, 3.1%; branch 2 at q = (0, 0, 1/7), ×2, 10 cm⁻¹, 1.8 km/s, 2.6 ps, 2.2%; branch 3 at q = (0, 1/9, 0), ×2, 17 cm⁻¹, 2.7 km/s, 1.2 ps, 2.2%; branch 3 at q = (1/11, 0, −1/7), ×2, 21 cm⁻¹, 2.6 km/s, 0.78 ps, 1.3%; branch 3 at q = (0, 1/9, −1/7), ×2, 19 cm⁻¹, 2.7 km/s, 0.62 ps, 1.3%. The modes nearest Γ also stand for the longer waves that the mesh misses, so their shares, and those of the lowest frequencies, depend on the mesh. The four-phonon rates are sampled at random, so the lifetime and share of a mode that is scattered mostly that way can be far off.", "It would be 13% higher without four-phonon scattering, the same with one isotope of each element, and the same by relaxation times. Tunnelling between modes gives 90% of it, or 0.25 W/(m K), which is left out of the shares of the heat above. In grains of 100 nm, whose walls scatter every phonon, it is 0.27 W/(m K), or 100% as much. That includes 0.25 W/(m K) of tunnelling, which was calculated again with the walls' scattering added to the modes' widths. Of the heat in those grains, tunnelling aside, half is carried below 53 cm⁻¹ and nine tenths below 453, and the lowest three branches carry 40%. Tunnelling isn't calculated again for the mean values without four-phonon scattering and with one isotope of each element, but is held at 0.25 W/(m K).", "By the fitted force constants, the lowest optical mode at Γ is 24 cm⁻¹, with 67% of its kinetic energy on In (63% on In1) and 24% on Se; and the lowest mode of the waves that double the cell, at q = (1/2, 1/2, 0), is 12 cm⁻¹, with 81% of its kinetic energy on In (74% on In1) and 12% on Se. Under 40 cm⁻¹ the fit can be off by tens of cm⁻¹, and can hide a weak instability. A mode can be low because its atoms are heavy, so these shares needn't show which atom is held most loosely.", "At 600 K its phonons are strongly damped. Heat then also shifts their frequencies, which is left out, and can change the value by a third or more.", "A separate calculation of its harmonic spectrum, by frozen waves, found no imaginary mode at its own wavevectors."]}, "run_times": {"this_property": ["Drawing of randomly displaced supercells: 2 s on 4 vCPUs (AMD EPYC).", "r²SCAN+rVV10 single point, 146 runs: from 5 s (36 atoms, 2×2×2 k-mesh) to 34 s (60 atoms, 6 k-points) on 16 vCPUs, summing to 40 min.", "r²SCAN DFPT permittivity and Born charges with their ground state (12 atoms, 48 k-points, 180-point k-mesh for the density and further k-points of its own for the field's response): 3.1 min on 16 vCPUs (Intel Xeon).", "phono3py and FourPhonon, phonon Boltzmann transport with three-phonon scattering and randomly sampled four-phonon processes, after a fit of force constants to given forces (12 atoms, 693 three-phonon q-points): 7.3 min on 16 vCPUs (AMD EPYC).", "Together these used 14 vCPU-hours."]}}